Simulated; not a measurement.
{"step": "Ti(N(CH3)2)N* + H* → TiN* + HN(CH3)2*", "face": "TiN(100)", "about": "Part of a network of reactions for the thermal atomic layer deposition of TiN on itself. The slab was cut from the crystal at rev-vdW-DF2's lattice (a = 4.230 Å), and is 6.4 Å thick, with its lowest 50% of atoms held and N and Ti outermost. In rev-vdW-DF2 it had the lowest surface energy of 6 endings with the film's own formula, of 6 low-index faces that aren't polar, each in its smallest cell. In rev-vdW-DF2's tests of this slab with Cl, CO and an adatom, a finer k-mesh than the energies' moved an energy of adsorption by up to 0.03 eV (1.4%), a wider cell (where the site was the same) by 0.010 eV (0.5%), and more held layers by 0.12 eV (6.2%), where the percentages are of those energies' mean size. Its low work function can bring the program's warning of density in the vacuum, but 7.5 Å more vacuum moved the energies of NH₃, NH₂ and Br by under 0.001 eV (0.1% of their binding). Vibrations are taken on a rigid slab, so by the reduced mass the stretch of a bond to one of its N, other than H's, can be a quarter or more too low.", "method": "Plane-wave PAW DFT in our DFT code. rev-vdW-DF2 made the structures and vibrations, from starts that learned potentials proposed, and r²SCAN+rVV10, optB88-vdW and RPBE are single points on those structures. optB88-vdW is close kin to rev-vdW-DF2, so their agreement shows little, and RPBE has no dispersion, so it binds large fragments too weakly. A star marks what is adsorbed. Each fragment is alone in its cell on a clean face, where a film that grows is crowded and rough. Energies are electronic, with no zero-point energy unless they say so. The slab is Ti48N48, with its lowest 48 atoms held, in a cell of 1.07 nm² by 25 Å, with a dipole correction. Its k-mesh is 2×2 shifted for structures and 3×3 for energies, which are extrapolated from a Gaussian smearing of 0.2 eV. Each energy had a search for lower electronic states. rev-vdW-DF2's also tested for a magnet, and the other methods have spin only where it found one. Wavenumbers are with the slab held still, so by the reduced mass the stretch of a bond to one of its atoms is too low, by up to about half where that atom is much the lighter. Reactants and products are each at their lowest found, and apart, from runs that aren't among those timed here. Atoms count as bonded within 1.22 times the sum of their covalent radii plus 0.1 Å, and hollows of different stacking aren't told apart.", "search": "The learned potential PET-MAD began 18 scans and 40 guesses with the bonds half made, and refined the lowest, which it also tried at 24 other places. Another learned potential climbed from 32 copies of the lowest tops. DFT tried 1 of the lowest paths, and a lower one may exist. Moves between sites and conformers are taken to be faster than the step. One calculator jumped between all these structures, which is the likely cause of any warning on its trajectory's energy.", "known_errors": ["Against 15 barriers of small molecules on Ru, Rh, Ir and NiAl, derived from measurements (three are those of functionals that match molecular beams, one of them RPBE), the mean absolute error was 0.41 eV (46% of the mean size) in rev-vdW-DF2, 0.50 (55%) in r²SCAN+rVV10, 0.35 (39%) in optB88-vdW and 0.16 (18%) in RPBE. On average rev-vdW-DF2 put the 7 from the gas 0.56 eV (77%) too low, the 5 splittings on the surface 0.29 eV (31%) too low and the 3 recombinations 0.28 eV (22%) too high. In rev-vdW-DF2, 29 differences between them of over 0.2 eV (0.87 on average) were 58% off, and 86% had the right sign. So rev-vdW-DF2 missed our pass mark (0.2 eV and 25%, with differences under 50% off and 85% right in sign). RPBE met it. Trends between faces are barely tested. No measured case had a halogen, a precursor or a large ligand, or was on Mo or a silicide.", "In all 26 whole reactions that were checked against tabulated enthalpies (of metal halides, carbonyls and RuO₄), all four methods put the way from the gaseous precursor to the film too far uphill, by a mean 1.6 to 1.9 eV a molecule (47% to 57% of the mean size). Their spread doesn't show this error, and how it's shared among the steps is unknown.", "A random 162 steps were searched again on PET-MAD alone, about three times as hard and from another seed. In rev-vdW-DF2 its top was over 0.1 eV lower (about 14% of a typical barrier) in 24, and that much higher in 11. Only 10 of the lower ones were converged saddles that lead to the products, and those were at most 0.5 eV lower.", "As a test of the program alone, VASP made r²SCAN+rVV10 single points on the same structures for 1099 steps of smaller fragments without spin. Its barriers differed from our DFT code's by a mean 0.004 eV (0.6% of their mean size), and by at most 0.03."], "outcome": "The top is a saddle that was converged on DFT's forces, with a negative curvature along its mode. DFT relaxations from its two sides gave the structures before and after it. Those could stop at 0.05 eV/Å, so either may be a shelf and no true minimum. It's the highest point of a path of several stages, not all of which DFT followed.", "top_above_the_reactants_eV": {"rev-vdW-DF2": 1.07, "r²SCAN+rVV10": 1.27, "optB88-vdW": 1.15, "RPBE": 0.98, "range": "0.29 eV, 26% of their mean size (0.20 eV without RPBE)"}, "reaction_energy_eV": {"rev-vdW-DF2": 0.66, "r²SCAN+rVV10": 0.96, "optB88-vdW": 0.74, "RPBE": 0.54, "range": "0.42 eV, 58% of their mean size (0.30 eV without RPBE)", "signs": "agree"}, "rates": {"about": "By transition-state theory, at kT/h over the highest in free energy of the top and the two sides, with no tunnelling, diffusion or count of equivalent paths. Where two fragments meet, a constant is per site, and is to be multiplied by both coverages. The adsorbate's atoms vibrate harmonically on a rigid slab, with imaginary modes and those under 50 cm⁻¹ raised to that, which understates the entropy of what is loosely bound.", "°C": [200, 300, 400], "forward": {"rev-vdW-DF2_zero_point_change_to_the_top_eV": 0.17, "rev-vdW-DF2_prefactor_over_the_top_at_300_°C_per_s": "1.8e+13", "log10_rate_constant_per_s": {"rev-vdW-DF2": [0.1, 2.4, 4.0], "r²SCAN+rVV10": [-2.0, 0.7, 2.5], "optB88-vdW": [-0.8, 1.6, 3.4], "RPBE": [1.0, 3.2, 4.6], "range": [3.0, 2.5, 2.1], "range_without_RPBE": [2.1, 1.7, 1.5]}}, "backward": {"rev-vdW-DF2_zero_point_change_to_the_top_eV": -0.03, "rev-vdW-DF2_prefactor_over_the_top_at_300_°C_per_s": "2.3e+12", "log10_rate_constant_per_s": {"rev-vdW-DF2": [8.3, 9.0, 9.5], "r²SCAN+rVV10": [9.4, 9.9, 10.3], "optB88-vdW": [8.3, 9.0, 9.5], "RPBE": [7.9, 8.7, 9.2], "range": [1.5, 1.2, 1.1], "range_without_RPBE": [1.1, 0.9, 0.8]}}}, "in_rev-vdW-DF2": {"apart": {"Ti(N(CH3)2)N*": "Ti to 1 N and 4 Ti; N to 1 Ti (×2)", "H*": "H to 1 Ti", "TiN*": "Ti to 1 N and 4 Ti; N to 1 Ti", "HN(CH3)2*": "N to 1 Ti"}, "along_the_path": {"before": {"eV_against_the_top_on_the_structures_mesh": -0.74, "parting_Ti1–N6_Å": 2.24, "forming_N6–H12_Å": 1.03, "bonded": "Ti to 1 N and 4 Ti; N to 1 Ti"}, "top": {"eV_against_the_top_on_the_structures_mesh": 0.0, "parting_Ti1–N6_Å": 2.67, "forming_N6–H12_Å": 1.04, "bonded": "Ti to 1 N and 4 Ti; N to 1 Ti"}, "after": {"eV_against_the_top_on_the_structures_mesh": -0.24, "parting_Ti1–N6_Å": 3.17, "forming_N6–H12_Å": 1.04, "bonded": "Ti to 1 N and 4 Ti; N to 1 Ti (×2)"}}, "at_the_top": {"bonds_to_the_slab_Å": {"Ti1–N(s)": [1.92], "Ti1–Ti(s)": [2.75, 2.96, 3.02, 3.11], "N11–Ti(s)": [1.93]}, "own_bonds_Å": {"C2–N6": 1.48, "N6–C7": 1.48, "Ti1–N11": 1.72}, "bader_charge_e": -0.11, "bader_charges_e": {"Ti1": 1.17, "C2": 0.29, "N6": -0.99, "C7": 0.3, "N11": -1.22}, "work_function_eV": {"clean": 3.17, "with_it": 2.87}, "d_band_centre_of_the_bonded_atoms_when_clean_eV": 0.79, "moment_of_the_cell_μB": 0.41, "largest_move_of_a_slab_atom_Å": 0.31, "wavenumbers_cm-1": "158i 68 85 91 113 175 192 210 240 275 301 309 401 513 820 843 967 990 1036 1101 1179 1256 1333 1369 1394 1426 1442 1447 1457 2905 2908 2960 2966 3013 3037 3158", "structure_Å": "Ti1 0.00 0.00 1.94; C2 -3.52 0.48 2.91; H3 -4.40 0.25 2.29; H4 -3.09 1.45 2.63; H5 -3.85 0.51 3.97; N6 -2.50 -0.57 2.68; C7 -3.01 -1.91 3.03; H8 -3.90 -2.11 2.41; H9 -3.33 -1.97 4.09; H10 -2.24 -2.66 2.83; N11 -0.37 1.68 2.04; H12 -1.78 -0.35 3.39; Ti(s) 0.42 -2.28 -0.12; Ti(s) -0.46 2.03 0.15; Ti(s) 2.14 0.29 -0.09; Ti(s) -2.18 -0.56 -0.08; N(s) -0.03 -0.13 0.03"}}, "run_times": ["a search for a fragment's poses with the learned potential PET-MAD (107 atoms): 1,141 s on 16 vCPUs (Intel Xeon).", "a search for a step's saddles with the learned potential PET-MAD (108 atoms): 2,998 s on 16 vCPUs (Intel Xeon).", "rev-vdW-DF2 search for a saddle and its ends in our DFT code, with the learned potential PET-MAD choosing the steps (108 atoms): 7,138 s on 16 vCPUs (AMD EPYC).", "rev-vdW-DF2 relaxation of a slab in our DFT code (96 atoms): 72 s on 16 vCPUs (Intel Xeon).", "rev-vdW-DF2 single point on a slab in our DFT code, with a search for lower electronic states, 2 runs (96 atoms): 53 to 339 s each on 16 vCPUs (AMD EPYC, Intel Xeon).", "r²SCAN+rVV10 single point on a slab in our DFT code, with a search for lower electronic states (96 atoms): 141 s on 16 vCPUs (AMD EPYC).", "optB88-vdW single point on a slab in our DFT code, with a search for lower electronic states (96 atoms): 53 s on 16 vCPUs (AMD EPYC).", "RPBE single point on a slab in our DFT code, with a search for lower electronic states (96 atoms): 125 s on 16 vCPUs (Intel Xeon).", "searches for saddles and their ends with a learned potential, and not DFT (108 atoms): 37 s on one shared H100.", "rev-vdW-DF2 single point on a slab in our DFT code, with a search for lower electronic states (108 atoms): 330 s on 32 vCPUs (AMD EPYC).", "r²SCAN+rVV10 single point on a slab in our DFT code, with a search for lower electronic states (108 atoms): 529 s on 32 vCPUs (Intel Xeon).", "optB88-vdW single point on a slab in our DFT code, with a search for lower electronic states (108 atoms): 538 s on 32 vCPUs (AMD EPYC).", "RPBE single point on a slab in our DFT code, with a search for lower electronic states (108 atoms): 264 s on 32 vCPUs (AMD EPYC).", "rev-vdW-DF2 force constants of an adsorbate by finite differences in our DFT code, 2 runs (108 atoms): 886 to 2,090 s each on 16 vCPUs (AMD EPYC, Intel Xeon)."]}